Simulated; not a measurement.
{"formula": "Ca2Rh3AlSi4", "space_group": "P-4m2", "property": "electric field gradients and quadrupole couplings", "method": {"name": "r²SCAN", "program": "dft", "known_error": "In our tests on 74 crystals, 83 quadrupole couplings of various elements lay typically 10% from the measured ones, and within 25% four times in five, though small ones can be far off."}, "notes": ["The gradients are for atoms at rest. Vzz is the tensor's principal value of largest size. A coupling is the size of eQVzz/h, for the isotope's tabulated quadrupole moment Q (Stone, IAEA, INDC(NDS)-0833, 2021). A site's number counts its element's sites in the structure's order."], "values": {"sites": {"Ca": {"Vzz_1e21_V_per_m2": 1.51, "asymmetry": 0.09, "isotope": "43Ca", "quadrupole_coupling_size_MHz": 1.49, "highest_NQR_line_MHz": 0.319}, "Rh1": {"Vzz_1e21_V_per_m2": -1.47, "asymmetry": 0.0}, "Rh2": {"Vzz_1e21_V_per_m2": -4.52, "asymmetry": 0.31}, "Al": {"Vzz_1e21_V_per_m2": -0.49, "asymmetry": 0.0, "Vzz_axis": "along c", "isotope": "27Al", "quadrupole_coupling_size_MHz": 1.75, "highest_NQR_line_MHz": 0.525}, "Si1": {"Vzz_1e21_V_per_m2": -2.42, "asymmetry": 0.0}, "Si2": {"Vzz_1e21_V_per_m2": -2.44, "asymmetry": 0.0}, "Si3": {"Vzz_1e21_V_per_m2": -0.52, "asymmetry": 0.79}}}, "structure": {"cell": {"a": 4.031, "c": 10.427}, "sites": [["Ca", "2g", 0, 0.5, 0.2544], ["Rh", "1a", 0, 0, 0], ["Rh", "2g", 0, 0.5, 0.6231], ["Al", "1b", 0.5, 0.5, 0], ["Si", "1c", 0.5, 0.5, 0.5], ["Si", "1d", 0, 0, 0.5], ["Si", "2g", 0, 0.5, 0.8572]], "relaxed_in": "r²SCAN", "starting_structure": "a calculated one from the Alexandria database"}, "ground_state": {"method": "r²SCAN", "program": "dft", "energy_above_hull_meV_per_atom": 92, "magnetic_order": "none"}, "notes_on_the_results": {"notes": ["By Löwdin's projections, Al's p orbital along the axis of Vzz holds 0.78 electrons, and the two across it 0.74 each on average. These counts move charge from anions to cations, so they compare only between sites with like neighbours, and to about 0.03 electron. In our tests an imbalance of under 0.2 electron followed the gradient poorly.", "At Ca, Rh1, Rh2, Si1, Si2 and Si3, a coarser mesh of k-points may change the gradient by up to a quarter, or by 0.04 × 10²¹ V/m² where it is small."]}, "run_times": {"this_property": ["r²SCAN single point with electric field gradients, 2 runs (10 atoms): 8 s (1,152 k-points) and 15 s (2,312 k-points) on 16 vCPUs (AMD EPYC).", "r²SCAN single point (10 atoms, 576 k-points): 33 s on 4 vCPUs (AMD EPYC).", "Together these used 8.3 vCPU-minutes."]}}